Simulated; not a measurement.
{"material": "amorphous Be₀.₈Ti₀.₂O₁.₂ on 4H-SiC", "family": "amorphous insulators on GaN and silicon carbide", "design": {"channel": "4H-SiC", "host": "Be", "guest": "Ti", "share": 0.2, "nitrogen": 0}, "what": "one periodic stack of amorphous Be₀.₈Ti₀.₂O₁.₂ and 4H-SiC(0001), with two interfaces", "formula": "Be44Ti11C120H24O78Si120", "method": "Quenched from the melt with the learned potential PET-MAD, and partly relaxed in r²SCAN with the channel's inner planes held. The barriers use this stack's line-up, HSE06 edges for the channel, and dielectric-dependent PBE0 edges for the vibrating glass. The channel is two mirrored halves, whose backs are capped with hydrogen and face each other across a gap.", "check_against_measurements": {"summary": "Barriers for holes were compared with 18 photoemission values from three groups, mostly of simple oxides on GaN. A change of insulator within one group's values was 0.63 eV off, against 1.03 eV for predicting no change, but among the metal oxides alone it was hardly better than predicting no change. Barriers for electrons failed the same check (1.6 eV off, no better than no change), and oxynitrides, the interface's own dipole and the other properties are unchecked.", "properties": {"barrier for holes": {"bar": "missed, with an error in a change of 0.63 eV, where 0.5 was allowed and predicting no change gives 1.03", "least_change_taken_as_resolved": "0.65 eV"}}, "failed": {"barrier for electrons": "an error in a change of 1.63 eV, against a bar of 0.50 and 1.60 for predicting no change"}}, "known_limit": "Against 12 measured cases on GaN and SiC, ten of this method's conduction edges were within about 0.8 eV, as often high as low. MgO's was about 3 eV too low, and that of an oxide of Al and Ti 1.5 eV too high. So a change in the barrier for electrons between insulators was no better than predicting none.", "caveats": ["By our own rule, a cell is partly crystallised if its cations' strongest Bragg peak is over half a perfect crystal's. Glassy ones have 0.15 to 0.4 of it, and some lie between.", "The hybrid's gaps of these glasses can miss those of real films by about 2 eV either way. Silica's is 9.9 eV against a measured 8.9 (Afanas'ev and Stesmans, 2000), and MgO's barriers on GaN are 2.3 eV for holes and 0.1 for electrons, against a measured 1.2 and 2.8 (Supardan and colleagues, 2019)."], "quench_ps": 14.4, "partly_crystallised": false, "strongest_bragg_peak_of_the_cations": 0.183, "barriers_ev": {"electrons": 0.898, "holes": 2.09}, "r2scan_gap_at_one_k_point_ev": 2.219, "largest_force_left_ev_angstrom": 0.138, "structure_from_learned_potential": {"lattice_angstrom": [[9.228, 5.328, 0.0], [-9.228, 5.328, 0.0], [0.0, 0.0, 43.785]], "sites_fractional": [["Si", 0.0037, 0.5033, 0.6265], ["Si", 0.1654, 0.8318, 0.6256], ["Si", 0.0031, 0.0054, 0.6265], ["Si", 0.1669, 0.3402, 0.6249], ["Si", 0.3387, 0.6695, 0.6228], ["Si", 0.3286, 0.1706, 0.627], ["Si", 0.4983, 0.5019, 0.6256], ["Si", 0.6682, 0.84, 0.6244], ["Si", 0.4903, 0.9941, 0.6272], ["Si", 0.665, 0.3362, 0.6272], ["Si", 0.8363, 0.6682, 0.6249], ["Si", 0.8321, 0.1685, 0.6267], ["C", 0.1686, 0.6673, 0.6108], ["C", 0.3301, 0.0023, 0.6125], ["C", 0.1654, 0.1717, 0.6112], ["C", 0.3353, 0.5013, 0.6098], ["C", 0.5019, 0.838, 0.6097], ["C", 0.4993, 0.3355, 0.6123], ["C", 0.6679, 0.669, 0.6124], ["C", 0.8361, 0.0044, 0.6118], ["C", 0.6617, 0.1655, 0.614], ["C", 0.8347, 0.5001, 0.612], ["C", 0.0005, 0.8358, 0.6118], ["C", 0.9974, 0.335, 0.6119], ["Si", 0.1666, 0.6666, 0.568], ["Si", 0.3328, 0.0004, 0.5689], ["Si", 0.1664, 0.1675, 0.5684], ["Si", 0.3338, 0.4997, 0.5675], ["Si", 0.5003, 0.8347, 0.5676], ["Si", 0.4996, 0.3335, 0.5688], ["Si", 0.6667, 0.6668, 0.5684], ["Si", 0.8342, 0.0013, 0.5685], ["Si", 0.6654, 0.1662, 0.5693], ["Si", 0.8336, 0.4997, 0.5686], ["Si", 0.0002, 0.8339, 0.5684], ["Si", 0.9993, 0.3335, 0.5685], ["C", 0.1667, 0.5, 0.5541], ["C", 0.3333, 0.8333, 0.5541], ["C", 0.1667, 1.0, 0.5541], ["C", 0.3333, 0.3333, 0.5541], ["C", 0.5, 0.6667, 0.5541], ["C", 0.5, 0.1667, 0.5541], ["C", 0.6667, 0.5, 0.5541], ["C", 0.8333, 0.8333, 0.5541], ["C", 0.6667, 1.0, 0.5541], ["C", 0.8333, 0.3333, 0.5541], ["C", 0.0, 0.6667, 0.5541], ["C", 0.0, 0.1667, 0.5541], ["Si", 0.1667, 0.5, 0.5109], ["Si", 0.3333, 0.8333, 0.5109], ["Si", 0.1667, 1.0, 0.5109], ["Si", 0.3333, 0.3333, 0.5109], ["Si", 0.5, 0.6667, 0.5109], ["Si", 0.5, 0.1667, 0.5109], ["Si", 0.6667, 0.5, 0.5109], ["Si", 0.8333, 0.8333, 0.5109], ["Si", 0.6667, 1.0, 0.5109], ["Si", 0.8333, 0.3333, 0.5109], ["Si", 0.0, 0.6667, 0.5109], ["Si", 0.0, 0.1667, 0.5109], ["C", 0.1667, 0.6667, 0.4965], ["C", 0.3333, 0.0, 0.4965], ["C", 0.1667, 0.1667, 0.4965], ["C", 0.3333, 0.5, 0.4965], ["C", 0.5, 0.8333, 0.4965], ["C", 0.5, 0.3333, 0.4965], ["C", 0.6667, 0.6667, 0.4965], ["C", 0.8333, 0.0, 0.4965], ["C", 0.6667, 0.1667, 0.4965], ["C", 0.8333, 0.5, 0.4965], ["C", 0.0, 0.8333, 0.4965], ["C", 0.0, 0.3333, 0.4965], ["Si", 0.1667, 0.6667, 0.4534], ["Si", 0.3333, 0.0, 0.4534], ["Si", 0.1667, 0.1667, 0.4534], ["Si", 0.3333, 0.5, 0.4534], ["Si", 0.5, 0.8333, 0.4534], ["Si", 0.5, 0.3333, 0.4534], ["Si", 0.6667, 0.6667, 0.4534], ["Si", 0.8333, 0.0, 0.4534], ["Si", 0.6667, 0.1667, 0.4534], ["Si", 0.8333, 0.5, 0.4534], ["Si", 0.0, 0.8333, 0.4534], ["Si", 0.0, 0.3333, 0.4534], ["C", 1.0, 0.5, 0.4391], ["C", 0.1667, 0.8333, 0.4391], ["C", 0.0, 0.0, 0.4391], ["C", 0.1667, 0.3333, 0.4391], ["C", 0.3333, 0.6667, 0.4391], ["C", 0.3333, 0.1667, 0.4391], ["C", 0.5, 0.5, 0.4391], ["C", 0.6667, 0.8333, 0.4391], ["C", 0.5, 1.0, 0.4391], ["C", 0.6667, 0.3333, 0.4391], ["C", 0.8333, 0.6667, 0.4391], ["C", 0.8333, 0.1667, 0.4391], ["Si", 1.0, 0.5, 0.3959], ["Si", 0.1667, 0.8333, 0.3959], ["Si", 0.0, 0.0, 0.3959], ["Si", 0.1667, 0.3333, 0.3959], ["Si", 0.3333, 0.6667, 0.3959], ["Si", 0.3333, 0.1667, 0.3959], ["Si", 0.5, 0.5, 0.3959], ["Si", 0.6667, 0.8333, 0.3959], ["Si", 0.5, 1.0, 0.3959], ["Si", 0.6667, 0.3333, 0.3959], ["Si", 0.8333, 0.6667, 0.3959], ["Si", 0.8333, 0.1667, 0.3959], ["C", 0.1667, 0.6667, 0.3815], ["C", 0.3333, 0.0, 0.3815], ["C", 0.1667, 0.1667, 0.3815], ["C", 0.3333, 0.5, 0.3815], ["C", 0.5, 0.8333, 0.3815], ["C", 0.5, 0.3333, 0.3815], ["C", 0.6667, 0.6667, 0.3815], ["C", 0.8333, 0.0, 0.3815], ["C", 0.6667, 0.1667, 0.3815], ["C", 0.8333, 0.5, 0.3815], ["C", 0.0, 0.8333, 0.3815], ["C", 0.0, 0.3333, 0.3815], ["H", 0.1667, 0.6667, 0.357], ["H", 0.3333, 0.0, 0.357], ["H", 0.1667, 0.1667, 0.357], ["H", 0.3333, 0.5, 0.357], ["H", 0.5, 0.8333, 0.357], ["H", 0.5, 0.3333, 0.357], ["H", 0.6667, 0.6667, 0.357], ["H", 0.8333, 0.0, 0.357], ["H", 0.6667, 0.1667, 0.357], ["H", 0.8333, 0.5, 0.357], ["H", 0.0, 0.8333, 0.357], ["H", 0.0, 0.3333, 0.357], ["Si", 0.0047, 0.5049, 0.9997], ["Si", 0.1653, 0.8331, 0.0006], ["Si", 0.0039, 1.0, 0.9992], ["Si", 0.1661, 0.3376, 0.0007], ["Si", 0.3346, 0.6692, 0.0024], ["Si", 0.3321, 0.163, 0.0007], ["Si", 0.4976, 0.4951, 0.9996], ["Si", 0.6649, 0.8369, 0.0005], ["Si", 0.4974, 0.9967, 0.0009], ["Si", 0.6597, 0.3277, 0.9992], ["Si", 0.835, 0.665, 0.9981], ["Si", 0.8372, 0.1663, 0.0012], ["C", 0.1673, 0.6685, 0.0155], ["C", 0.3321, 0.9976, 0.0153], ["C", 0.1676, 0.1696, 0.014], ["C", 0.3341, 0.5007, 0.0146], ["C", 0.5, 0.834, 0.0159], ["C", 0.4978, 0.3308, 0.0151], ["C", 0.6667, 0.6668, 0.0119], ["C", 0.8356, 0.9989, 0.0145], ["C", 0.667, 0.1646, 0.0136], ["C", 0.8314, 0.4968, 0.0126], ["C", 0.9979, 0.8312, 0.0145], ["C", 0.9992, 0.3358, 0.0148], ["Si", 0.1665, 0.6672, 0.058], ["Si", 0.3329, 0.9993, 0.0579], ["Si", 0.1669, 0.1673, 0.0573], ["Si", 0.3335, 0.4996, 0.0577], ["Si", 0.4999, 0.8337, 0.0583], ["Si", 0.4995, 0.3329, 0.0577], ["Si", 0.6672, 0.6668, 0.0566], ["Si", 0.834, 0.9995, 0.0575], ["Si", 0.6667, 0.1666, 0.0573], ["Si", 0.833, 0.4994, 0.0567], ["Si", 0.9992, 0.8327, 0.0573], ["Si", 0.9997, 0.334, 0.0578], ["C", 0.1667, 0.5, 0.0718], ["C", 0.3333, 0.8333, 0.0718], ["C", 0.1667, 1.0, 0.0718], ["C", 0.3333, 0.3333, 0.0718], ["C", 0.5, 0.6667, 0.0718], ["C", 0.5, 0.1667, 0.0718], ["C", 0.6667, 0.5, 0.0718], ["C", 0.8333, 0.8333, 0.0718], ["C", 0.6667, 1.0, 0.0718], ["C", 0.8333, 0.3333, 0.0718], ["C", 0.0, 0.6667, 0.0718], ["C", 0.0, 0.1667, 0.0718], ["Si", 0.1667, 0.5, 0.115], ["Si", 0.3333, 0.8333, 0.115], ["Si", 0.1667, 1.0, 0.115], ["Si", 0.3333, 0.3333, 0.115], ["Si", 0.5, 0.6667, 0.115], ["Si", 0.5, 0.1667, 0.115], ["Si", 0.6667, 0.5, 0.115], ["Si", 0.8333, 0.8333, 0.115], ["Si", 0.6667, 1.0, 0.115], ["Si", 0.8333, 0.3333, 0.115], ["Si", 0.0, 0.6667, 0.115], ["Si", 0.0, 0.1667, 0.115], ["C", 0.1667, 0.6667, 0.1294], ["C", 0.3333, 0.0, 0.1294], ["C", 0.1667, 0.1667, 0.1294], ["C", 0.3333, 0.5, 0.1294], ["C", 0.5, 0.8333, 0.1294], ["C", 0.5, 0.3333, 0.1294], ["C", 0.6667, 0.6667, 0.1294], ["C", 0.8333, 0.0, 0.1294], ["C", 0.6667, 0.1667, 0.1294], ["C", 0.8333, 0.5, 0.1294], ["C", 0.0, 0.8333, 0.1294], ["C", 0.0, 0.3333, 0.1294], ["Si", 0.1667, 0.6667, 0.1725], ["Si", 0.3333, 0.0, 0.1725], ["Si", 0.1667, 0.1667, 0.1725], ["Si", 0.3333, 0.5, 0.1725], ["Si", 0.5, 0.8333, 0.1725], ["Si", 0.5, 0.3333, 0.1725], ["Si", 0.6667, 0.6667, 0.1725], ["Si", 0.8333, 0.0, 0.1725], ["Si", 0.6667, 0.1667, 0.1725], ["Si", 0.8333, 0.5, 0.1725], ["Si", 0.0, 0.8333, 0.1725], ["Si", 0.0, 0.3333, 0.1725], ["C", 1.0, 0.5, 0.1868], ["C", 0.1667, 0.8333, 0.1868], ["C", 0.0, 0.0, 0.1868], ["C", 0.1667, 0.3333, 0.1868], ["C", 0.3333, 0.6667, 0.1868], ["C", 0.3333, 0.1667, 0.1868], ["C", 0.5, 0.5, 0.1868], ["C", 0.6667, 0.8333, 0.1868], ["C", 0.5, 1.0, 0.1868], ["C", 0.6667, 0.3333, 0.1868], ["C", 0.8333, 0.6667, 0.1868], ["C", 0.8333, 0.1667, 0.1868], ["Si", 1.0, 0.5, 0.23], ["Si", 0.1667, 0.8333, 0.23], ["Si", 0.0, 0.0, 0.23], ["Si", 0.1667, 0.3333, 0.23], ["Si", 0.3333, 0.6667, 0.23], ["Si", 0.3333, 0.1667, 0.23], ["Si", 0.5, 0.5, 0.23], ["Si", 0.6667, 0.8333, 0.23], ["Si", 0.5, 1.0, 0.23], ["Si", 0.6667, 0.3333, 0.23], ["Si", 0.8333, 0.6667, 0.23], ["Si", 0.8333, 0.1667, 0.23], ["C", 0.1667, 0.6667, 0.2444], ["C", 0.3333, 0.0, 0.2444], ["C", 0.1667, 0.1667, 0.2444], ["C", 0.3333, 0.5, 0.2444], ["C", 0.5, 0.8333, 0.2444], ["C", 0.5, 0.3333, 0.2444], ["C", 0.6667, 0.6667, 0.2444], ["C", 0.8333, 0.0, 0.2444], ["C", 0.6667, 0.1667, 0.2444], ["C", 0.8333, 0.5, 0.2444], ["C", 0.0, 0.8333, 0.2444], ["C", 0.0, 0.3333, 0.2444], ["H", 0.1667, 0.6667, 0.2689], ["H", 0.3333, 0.0, 0.2689], ["H", 0.1667, 0.1667, 0.2689], ["H", 0.3333, 0.5, 0.2689], ["H", 0.5, 0.8333, 0.2689], ["H", 0.5, 0.3333, 0.2689], ["H", 0.6667, 0.6667, 0.2689], ["H", 0.8333, 0.0, 0.2689], ["H", 0.6667, 0.1667, 0.2689], ["H", 0.8333, 0.5, 0.2689], ["H", 0.0, 0.8333, 0.2689], ["H", 0.0, 0.3333, 0.2689], ["O", 0.0265, 0.007, 0.9626], ["Be", 0.6597, 0.3172, 0.6978], ["O", 0.9396, 0.0296, 0.8677], ["O", 0.6381, 0.5836, 0.7675], ["O", 0.8455, 0.2409, 0.7627], ["O", 0.149, 0.832, 0.9629], ["O", 0.874, 0.3277, 0.8215], ["Be", 0.1592, 0.9916, 0.9488], ["Be", 0.856, 0.1969, 0.7975], ["O", 0.8441, 0.6576, 0.663], ["Be", 0.9981, 0.3859, 0.7538], ["Be", 0.1953, 0.5274, 0.9497], ["Be", 0.6949, 0.8608, 0.696], ["O", 0.6604, 0.4424, 0.7166], ["O", 0.6839, 0.71, 0.7105], ["Be", 0.3479, 0.6859, 0.7225], ["Be", 0.3174, 0.3593, 0.8746], ["Be", 0.443, 0.4562, 0.8291], ["O", 0.7574, 0.446, 0.8603], ["O", 0.3528, 0.3153, 0.9076], ["Be", 0.4316, 0.1656, 0.7784], ["O", 0.3909, 0.4946, 0.7991], ["Be", 0.9632, 0.7854, 0.8269], ["O", 0.1808, 0.3817, 0.6614], ["O", 0.9917, 0.6796, 0.7124], ["Ti", 0.8369, 0.177, 0.7054], ["Be", 0.8946, 0.9394, 0.7366], ["Ti", 0.0919, 0.1202, 0.8389], ["O", 0.6485, 0.863, 0.9637], ["O", 0.1848, 0.2322, 0.7187], ["Be", 0.3351, 0.5183, 0.6749], ["O", 0.4903, 0.1865, 0.9161], ["O", 0.4569, 0.4949, 0.863], ["Be", 0.7581, 0.0069, 0.9468], ["O", 0.1688, 0.55, 0.8099], ["O", 0.1637, 0.8305, 0.7737], ["Be", 0.1764, 0.3778, 0.7263], ["O", 0.1552, 0.8092, 0.6628], ["Be", 0.5612, 0.7212, 0.7306], ["O", 0.8561, 0.6557, 0.9608], ["O", 0.3596, 0.0074, 0.8645], ["O", 0.032, 0.2202, 0.8138], ["Be", 0.5907, 0.6047, 0.8005], ["Be", 0.7436, 0.3185, 0.8401], ["O", 0.0168, 0.4579, 0.8726], ["Be", 0.4781, 0.8246, 0.9496], ["Be", 0.7054, 0.2464, 0.7529], ["O", 0.2162, 0.5284, 0.9152], ["Ti", 0.3225, 0.1186, 0.892], ["O", 0.3665, 0.6712, 0.6596], ["Be", 0.4947, 0.8224, 0.674], ["O", 0.4912, 0.9896, 0.9629], ["O", 0.0403, 0.5371, 0.9625], ["Be", 0.2182, 0.9939, 0.7918], ["O", 0.8453, 0.743, 0.854], ["O", 0.0541, 0.7051, 0.8375], ["O", 0.331, 0.1343, 0.9637], ["O", 0.2804, 0.2033, 0.8548], ["Be", 0.5764, 0.7948, 0.8409], ["Be", 0.3242, 0.6789, 0.903], ["O", 0.9907, 0.5258, 0.7633], ["O", 0.6574, 0.804, 0.8709], ["Be", 0.4524, 0.5205, 0.7628], ["O", 0.2777, 0.7833, 0.7152], ["O", 0.8117, 0.8697, 0.7665], ["O", 0.0138, 0.0151, 0.6636], ["O", 0.8334, 0.1757, 0.6643], ["Be", 0.7943, 0.7162, 0.7732], ["O", 0.3392, 0.676, 0.965], ["O", 0.3794, 0.0563, 0.8052], ["O", 0.6203, 0.2988, 0.9625], ["Be", 0.6234, 0.8654, 0.8992], ["Be", 0.1066, 0.3946, 0.8947], ["O", 0.0794, 0.9649, 0.8188], ["Ti", 0.1358, 0.8305, 0.7303], ["O", 0.6564, 0.8524, 0.6612], ["Be", 0.728, 0.8974, 0.7926], ["O", 0.4302, 0.6481, 0.7511], ["Be", 0.3713, 0.8708, 0.8611], ["O", 0.274, 0.1254, 0.7677], ["Be", 0.0258, 0.6771, 0.9486], ["Be", 0.8183, 0.8644, 0.8642], ["O", 0.7602, 0.9977, 0.9127], ["Be", 0.0116, 0.665, 0.6782], ["Be", 0.8179, 0.6122, 0.9262], ["O", 0.6125, 0.1671, 0.838], ["Ti", 0.1589, 0.0818, 0.6939], ["Be", 0.2851, 0.2407, 0.7463], ["O", 0.4931, 0.5114, 0.6645], ["O", 0.2684, 0.9978, 0.7056], ["Ti", 0.055, 0.6415, 0.8757], ["O", 0.4922, 0.4756, 0.9627], ["O", 0.5283, 0.8126, 0.7083], ["O", 0.4746, 0.7987, 0.9146], ["O", 0.3107, 0.175, 0.6634], ["Be", 0.6175, 0.0316, 0.8272], ["O", 0.0043, 0.2457, 0.9117], ["O", 0.0308, 0.9409, 0.7253], ["Be", 0.2525, 0.5013, 0.7863], ["O", 0.9723, 0.6571, 0.913], ["Ti", 0.0482, 0.6507, 0.7921], ["O", 0.2617, 0.5246, 0.7058], ["O", 0.6332, 0.7591, 0.8117], ["O", 0.6682, 0.5304, 0.91], ["O", 0.6896, 0.2127, 0.7162], ["Be", 0.4468, 0.0951, 0.836], ["Be", 0.1045, 0.4525, 0.6848], ["O", 0.7356, 0.0361, 0.8059], ["O", 0.587, 0.2748, 0.7661], ["Ti", 0.6726, 0.5655, 0.6874], ["Ti", 0.5145, 0.3753, 0.9304], ["O", 0.6016, 0.493, 0.8223], ["O", 0.8975, 0.6963, 0.7951], ["O", 0.0065, 0.3458, 0.7128], ["O", 0.2558, 0.7341, 0.8787], ["O", 0.4978, 0.8832, 0.8415], ["O", 0.1502, 0.3593, 0.9637], ["O", 0.0192, 0.52, 0.6646], ["O", 0.1765, 0.9979, 0.9132], ["O", 0.4242, 0.3847, 0.7456], ["Ti", 0.0628, 0.3946, 0.8345], ["Be", 0.5826, 0.4145, 0.7513], ["Ti", 0.6771, 0.5542, 0.8611], ["Be", 0.4859, 0.1333, 0.9499], ["O", 0.6621, 0.355, 0.6643], ["Be", 0.9068, 0.0983, 0.8969], ["Be", 0.0089, 0.2484, 0.9459], ["O", 0.168, 0.3519, 0.8643], ["O", 0.8175, 0.9996, 0.7143], ["Be", 0.3072, 0.8929, 0.6863], ["O", 0.4572, 0.9493, 0.6642], ["O", 0.8561, 0.1569, 0.9635], ["O", 0.1543, 0.4039, 0.7606]]}, "structure_after_r2scan": {"lattice_angstrom": [[9.228, 5.328, 0.0], [-9.228, 5.328, 0.0], [0.0, 0.0, 43.785]], "sites_fractional": [["Si", 0.0042, 0.5028, 0.6262], ["Si", 0.166, 0.8313, 0.6255], ["Si", 0.0034, 0.0044, 0.6263], ["Si", 0.1671, 0.3394, 0.6247], ["Si", 0.3392, 0.6691, 0.6229], ["Si", 0.3292, 0.1696, 0.6268], ["Si", 0.4986, 0.501, 0.6254], ["Si", 0.6688, 0.8394, 0.6243], ["Si", 0.4911, 0.9936, 0.6269], ["Si", 0.6654, 0.3359, 0.6268], ["Si", 0.8363, 0.6676, 0.6248], ["Si", 0.8327, 0.168, 0.6264], ["C", 0.1693, 0.6671, 0.6108], ["C", 0.3307, 0.0017, 0.6123], ["C", 0.166, 0.1711, 0.6112], ["C", 0.3354, 0.5009, 0.6098], ["C", 0.5023, 0.8372, 0.6096], ["C", 0.4994, 0.3347, 0.6121], ["C", 0.668, 0.6686, 0.6123], ["C", 0.8365, 0.0038, 0.6117], ["C", 0.6624, 0.1652, 0.6139], ["C", 0.8351, 0.5, 0.6118], ["C", 0.0008, 0.8352, 0.6117], ["C", 0.9979, 0.3344, 0.6117], ["Si", 0.1669, 0.6665, 0.5681], ["Si", 0.3329, 0.0003, 0.5689], ["Si", 0.1664, 0.1674, 0.5685], ["Si", 0.3339, 0.4996, 0.5675], ["Si", 0.5004, 0.8345, 0.5676], ["Si", 0.4995, 0.3333, 0.5687], ["Si", 0.6668, 0.6667, 0.5685], ["Si", 0.8344, 0.0011, 0.5685], ["Si", 0.6653, 0.1659, 0.5693], ["Si", 0.8338, 0.4996, 0.5686], ["Si", 0.0002, 0.8338, 0.5685], ["Si", 0.9993, 0.3334, 0.5685], ["C", 0.1667, 0.5, 0.5541], ["C", 0.3333, 0.8333, 0.5541], ["C", 0.1667, 1.0, 0.5541], ["C", 0.3333, 0.3333, 0.5541], ["C", 0.5, 0.6667, 0.5541], ["C", 0.5, 0.1667, 0.5541], ["C", 0.6667, 0.5, 0.5541], ["C", 0.8333, 0.8333, 0.5541], ["C", 0.6667, 1.0, 0.5541], ["C", 0.8333, 0.3333, 0.5541], ["C", 0.0, 0.6667, 0.5541], ["C", 0.0, 0.1667, 0.5541], ["Si", 0.1667, 0.5, 0.5109], ["Si", 0.3333, 0.8333, 0.5109], ["Si", 0.1667, 1.0, 0.5109], ["Si", 0.3333, 0.3333, 0.5109], ["Si", 0.5, 0.6667, 0.5109], ["Si", 0.5, 0.1667, 0.5109], ["Si", 0.6667, 0.5, 0.5109], ["Si", 0.8333, 0.8333, 0.5109], ["Si", 0.6667, 1.0, 0.5109], ["Si", 0.8333, 0.3333, 0.5109], ["Si", 0.0, 0.6667, 0.5109], ["Si", 0.0, 0.1667, 0.5109], ["C", 0.1667, 0.6667, 0.4965], ["C", 0.3333, 0.0, 0.4965], ["C", 0.1667, 0.1667, 0.4965], ["C", 0.3333, 0.5, 0.4965], ["C", 0.5, 0.8333, 0.4965], ["C", 0.5, 0.3333, 0.4965], ["C", 0.6667, 0.6667, 0.4965], ["C", 0.8333, 0.0, 0.4965], ["C", 0.6667, 0.1667, 0.4965], ["C", 0.8333, 0.5, 0.4965], ["C", 0.0, 0.8333, 0.4965], ["C", 0.0, 0.3333, 0.4965], ["Si", 0.1667, 0.6667, 0.4534], ["Si", 0.3333, 0.0, 0.4534], ["Si", 0.1667, 0.1667, 0.4534], ["Si", 0.3333, 0.5, 0.4534], ["Si", 0.5, 0.8333, 0.4534], ["Si", 0.5, 0.3333, 0.4534], ["Si", 0.6667, 0.6667, 0.4534], ["Si", 0.8333, 0.0, 0.4534], ["Si", 0.6667, 0.1667, 0.4534], ["Si", 0.8333, 0.5, 0.4534], ["Si", 0.0, 0.8333, 0.4534], ["Si", 0.0, 0.3333, 0.4534], ["C", 1.0, 0.5, 0.4391], ["C", 0.1667, 0.8333, 0.4391], ["C", 0.0, 0.0, 0.4391], ["C", 0.1667, 0.3333, 0.4391], ["C", 0.3333, 0.6667, 0.4391], ["C", 0.3333, 0.1667, 0.4391], ["C", 0.5, 0.5, 0.4391], ["C", 0.6667, 0.8333, 0.4391], ["C", 0.5, 1.0, 0.4391], ["C", 0.6667, 0.3333, 0.4391], ["C", 0.8333, 0.6667, 0.4391], ["C", 0.8333, 0.1667, 0.4391], ["Si", 1.0, 0.5, 0.3959], ["Si", 0.1667, 0.8333, 0.3959], ["Si", 0.0, 0.0, 0.3959], ["Si", 0.1667, 0.3333, 0.3959], ["Si", 0.3333, 0.6667, 0.3959], ["Si", 0.3333, 0.1667, 0.3959], ["Si", 0.5, 0.5, 0.3959], ["Si", 0.6667, 0.8333, 0.3959], ["Si", 0.5, 1.0, 0.3959], ["Si", 0.6667, 0.3333, 0.3959], ["Si", 0.8333, 0.6667, 0.3959], ["Si", 0.8333, 0.1667, 0.3959], ["C", 0.1667, 0.6667, 0.3815], ["C", 0.3333, 0.0, 0.3815], ["C", 0.1667, 0.1667, 0.3815], ["C", 0.3333, 0.5, 0.3815], ["C", 0.5, 0.8333, 0.3815], ["C", 0.5, 0.3333, 0.3815], ["C", 0.6667, 0.6667, 0.3815], ["C", 0.8333, 0.0, 0.3815], ["C", 0.6667, 0.1667, 0.3815], ["C", 0.8333, 0.5, 0.3815], ["C", 0.0, 0.8333, 0.3815], ["C", 0.0, 0.3333, 0.3815], ["H", 0.1667, 0.6667, 0.357], ["H", 0.3333, 0.0, 0.357], ["H", 0.1667, 0.1667, 0.357], ["H", 0.3333, 0.5, 0.357], ["H", 0.5, 0.8333, 0.357], ["H", 0.5, 0.3333, 0.357], ["H", 0.6667, 0.6667, 0.357], ["H", 0.8333, 0.0, 0.357], ["H", 0.6667, 0.1667, 0.357], ["H", 0.8333, 0.5, 0.357], ["H", 0.0, 0.8333, 0.357], ["H", 0.0, 0.3333, 0.357], ["Si", 0.0039, 0.503, 0.9999], ["Si", 0.165, 0.8314, 0.0007], ["Si", 0.0035, 0.9985, 0.9991], ["Si", 0.1655, 0.3357, 0.0006], ["Si", 0.3341, 0.6674, 0.0024], ["Si", 0.3318, 0.1615, 0.0005], ["Si", 0.4973, 0.4938, 0.9995], ["Si", 0.6642, 0.8348, 0.0006], ["Si", 0.497, 0.995, 0.001], ["Si", 0.6594, 0.3265, 0.9993], ["Si", 0.8348, 0.6635, 0.9981], ["Si", 0.8365, 0.1645, 0.001], ["C", 0.1672, 0.6672, 0.0156], ["C", 0.3319, 0.9964, 0.0153], ["C", 0.1674, 0.1682, 0.0138], ["C", 0.3338, 0.4991, 0.0145], ["C", 0.4994, 0.8322, 0.0159], ["C", 0.4974, 0.3297, 0.015], ["C", 0.6665, 0.6654, 0.0118], ["C", 0.8351, 0.9973, 0.0143], ["C", 0.6669, 0.1634, 0.0136], ["C", 0.8309, 0.4954, 0.0127], ["C", 0.9976, 0.83, 0.0144], ["C", 0.9986, 0.3339, 0.0148], ["Si", 0.1666, 0.6671, 0.058], ["Si", 0.3328, 0.999, 0.0578], ["Si", 0.167, 0.1672, 0.0572], ["Si", 0.3334, 0.4993, 0.0576], ["Si", 0.4997, 0.8334, 0.0583], ["Si", 0.4992, 0.3325, 0.0576], ["Si", 0.6671, 0.6666, 0.0566], ["Si", 0.8339, 0.9991, 0.0574], ["Si", 0.6668, 0.1663, 0.0572], ["Si", 0.8328, 0.4989, 0.0567], ["Si", 0.9991, 0.8325, 0.0573], ["Si", 0.9994, 0.3336, 0.0577], ["C", 0.1667, 0.5, 0.0718], ["C", 0.3333, 0.8333, 0.0718], ["C", 0.1667, 1.0, 0.0718], ["C", 0.3333, 0.3333, 0.0718], ["C", 0.5, 0.6667, 0.0718], ["C", 0.5, 0.1667, 0.0718], ["C", 0.6667, 0.5, 0.0718], ["C", 0.8333, 0.8333, 0.0718], ["C", 0.6667, 1.0, 0.0718], ["C", 0.8333, 0.3333, 0.0718], ["C", 0.0, 0.6667, 0.0718], ["C", 0.0, 0.1667, 0.0718], ["Si", 0.1667, 0.5, 0.115], ["Si", 0.3333, 0.8333, 0.115], ["Si", 0.1667, 1.0, 0.115], ["Si", 0.3333, 0.3333, 0.115], ["Si", 0.5, 0.6667, 0.115], ["Si", 0.5, 0.1667, 0.115], ["Si", 0.6667, 0.5, 0.115], ["Si", 0.8333, 0.8333, 0.115], ["Si", 0.6667, 1.0, 0.115], ["Si", 0.8333, 0.3333, 0.115], ["Si", 0.0, 0.6667, 0.115], ["Si", 0.0, 0.1667, 0.115], ["C", 0.1667, 0.6667, 0.1294], ["C", 0.3333, 0.0, 0.1294], ["C", 0.1667, 0.1667, 0.1294], ["C", 0.3333, 0.5, 0.1294], ["C", 0.5, 0.8333, 0.1294], ["C", 0.5, 0.3333, 0.1294], ["C", 0.6667, 0.6667, 0.1294], ["C", 0.8333, 0.0, 0.1294], ["C", 0.6667, 0.1667, 0.1294], ["C", 0.8333, 0.5, 0.1294], ["C", 0.0, 0.8333, 0.1294], ["C", 0.0, 0.3333, 0.1294], ["Si", 0.1667, 0.6667, 0.1725], ["Si", 0.3333, 0.0, 0.1725], ["Si", 0.1667, 0.1667, 0.1725], ["Si", 0.3333, 0.5, 0.1725], ["Si", 0.5, 0.8333, 0.1725], ["Si", 0.5, 0.3333, 0.1725], ["Si", 0.6667, 0.6667, 0.1725], ["Si", 0.8333, 0.0, 0.1725], ["Si", 0.6667, 0.1667, 0.1725], ["Si", 0.8333, 0.5, 0.1725], ["Si", 0.0, 0.8333, 0.1725], ["Si", 0.0, 0.3333, 0.1725], ["C", 1.0, 0.5, 0.1868], ["C", 0.1667, 0.8333, 0.1868], ["C", 0.0, 0.0, 0.1868], ["C", 0.1667, 0.3333, 0.1868], ["C", 0.3333, 0.6667, 0.1868], ["C", 0.3333, 0.1667, 0.1868], ["C", 0.5, 0.5, 0.1868], ["C", 0.6667, 0.8333, 0.1868], ["C", 0.5, 1.0, 0.1868], ["C", 0.6667, 0.3333, 0.1868], ["C", 0.8333, 0.6667, 0.1868], ["C", 0.8333, 0.1667, 0.1868], ["Si", 1.0, 0.5, 0.23], ["Si", 0.1667, 0.8333, 0.23], ["Si", 0.0, 0.0, 0.23], ["Si", 0.1667, 0.3333, 0.23], ["Si", 0.3333, 0.6667, 0.23], ["Si", 0.3333, 0.1667, 0.23], ["Si", 0.5, 0.5, 0.23], ["Si", 0.6667, 0.8333, 0.23], ["Si", 0.5, 1.0, 0.23], ["Si", 0.6667, 0.3333, 0.23], ["Si", 0.8333, 0.6667, 0.23], ["Si", 0.8333, 0.1667, 0.23], ["C", 0.1667, 0.6667, 0.2444], ["C", 0.3333, 0.0, 0.2444], ["C", 0.1667, 0.1667, 0.2444], ["C", 0.3333, 0.5, 0.2444], ["C", 0.5, 0.8333, 0.2444], ["C", 0.5, 0.3333, 0.2444], ["C", 0.6667, 0.6667, 0.2444], ["C", 0.8333, 0.0, 0.2444], ["C", 0.6667, 0.1667, 0.2444], ["C", 0.8333, 0.5, 0.2444], ["C", 0.0, 0.8333, 0.2444], ["C", 0.0, 0.3333, 0.2444], ["H", 0.1667, 0.6667, 0.2689], ["H", 0.3333, 0.0, 0.2689], ["H", 0.1667, 0.1667, 0.2689], ["H", 0.3333, 0.5, 0.2689], ["H", 0.5, 0.8333, 0.2689], ["H", 0.5, 0.3333, 0.2689], ["H", 0.6667, 0.6667, 0.2689], ["H", 0.8333, 0.0, 0.2689], ["H", 0.6667, 0.1667, 0.2689], ["H", 0.8333, 0.5, 0.2689], ["H", 0.0, 0.8333, 0.2689], ["H", 0.0, 0.3333, 0.2689], ["O", 0.0265, 0.0054, 0.9624], ["Be", 0.6571, 0.3147, 0.6969], ["O", 0.9379, 0.0199, 0.8679], ["O", 0.6411, 0.5815, 0.7671], ["O", 0.8411, 0.2405, 0.7611], ["O", 0.1489, 0.8298, 0.9629], ["O", 0.8757, 0.3154, 0.821], ["Be", 0.1583, 0.9876, 0.9489], ["Be", 0.8339, 0.1942, 0.7953], ["O", 0.8427, 0.657, 0.6629], ["Be", 0.9999, 0.3833, 0.7531], ["Be", 0.1918, 0.5257, 0.9503], ["Be", 0.6977, 0.8608, 0.6956], ["O", 0.6603, 0.4394, 0.7164], ["O", 0.6856, 0.7095, 0.71], ["Be", 0.3495, 0.6831, 0.7226], ["Be", 0.3207, 0.3526, 0.8754], ["Be", 0.4491, 0.4525, 0.8286], ["O", 0.7554, 0.4332, 0.8597], ["O", 0.3547, 0.3074, 0.9082], ["Be", 0.4301, 0.159, 0.7779], ["O", 0.3941, 0.4915, 0.799], ["Be", 0.9624, 0.7743, 0.8272], ["O", 0.181, 0.3811, 0.6611], ["O", 0.9962, 0.6772, 0.7123], ["Ti", 0.8376, 0.1756, 0.705], ["Be", 0.898, 0.9383, 0.7362], ["Ti", 0.0942, 0.1046, 0.8398], ["O", 0.6473, 0.86, 0.9637], ["O", 0.1865, 0.2294, 0.7182], ["Be", 0.335, 0.5167, 0.6746], ["O", 0.4935, 0.18, 0.9164], ["O", 0.4634, 0.4816, 0.8629], ["Be", 0.7588, 0.0029, 0.947], ["O", 0.1689, 0.5392, 0.8102], ["O", 0.1673, 0.825, 0.7738], ["Be", 0.1793, 0.3748, 0.726], ["O", 0.1563, 0.8089, 0.6627], ["Be", 0.5648, 0.7229, 0.7303], ["O", 0.8561, 0.6531, 0.9607], ["O", 0.3642, 0.0025, 0.8646], ["O", 0.0599, 0.2217, 0.8155], ["Be", 0.5987, 0.6041, 0.8004], ["Be", 0.7467, 0.3085, 0.8399], ["O", 0.0122, 0.448, 0.8723], ["Be", 0.4778, 0.8212, 0.9498], ["Be", 0.6998, 0.2418, 0.7506], ["O", 0.2096, 0.5283, 0.9157], ["Ti", 0.3252, 0.1115, 0.8929], ["O", 0.3693, 0.6707, 0.6596], ["Be", 0.497, 0.8229, 0.6739], ["O", 0.4901, 0.9865, 0.9629], ["O", 0.039, 0.5347, 0.9627], ["Be", 0.2183, 0.9871, 0.7916], ["O", 0.8456, 0.7345, 0.8544], ["O", 0.0525, 0.694, 0.8377], ["O", 0.3316, 0.1328, 0.9634], ["O", 0.2778, 0.1932, 0.8564], ["Be", 0.5792, 0.789, 0.8409], ["Be", 0.3237, 0.6757, 0.9034], ["O", 0.997, 0.524, 0.7628], ["O", 0.6564, 0.7955, 0.8712], ["Be", 0.455, 0.5195, 0.7627], ["O", 0.2817, 0.7823, 0.7148], ["O", 0.8151, 0.8665, 0.7658], ["O", 0.0142, 0.0124, 0.6634], ["O", 0.8354, 0.1754, 0.664], ["Be", 0.7986, 0.7129, 0.7726], ["O", 0.3385, 0.674, 0.9649], ["O", 0.3792, 0.0529, 0.8051], ["O", 0.6199, 0.2971, 0.9626], ["Be", 0.6243, 0.8577, 0.8997], ["Be", 0.1073, 0.3914, 0.8952], ["O", 0.0804, 0.9523, 0.8185], ["Ti", 0.1396, 0.829, 0.7304], ["O", 0.6582, 0.8535, 0.661], ["Be", 0.7316, 0.8943, 0.7918], ["O", 0.4337, 0.6467, 0.7505], ["Be", 0.375, 0.8655, 0.8609], ["O", 0.273, 0.1173, 0.7666], ["Be", 0.0266, 0.6745, 0.9489], ["Be", 0.8179, 0.8547, 0.8651], ["O", 0.7618, 0.99, 0.9129], ["Be", 0.0174, 0.6646, 0.6782], ["Be", 0.8191, 0.6057, 0.9265], ["O", 0.6134, 0.1597, 0.8368], ["Ti", 0.1601, 0.0782, 0.6933], ["Be", 0.2853, 0.2363, 0.7461], ["O", 0.4937, 0.5097, 0.6643], ["O", 0.2713, 0.9959, 0.7054], ["Ti", 0.0576, 0.6329, 0.8762], ["O", 0.4929, 0.4739, 0.9625], ["O", 0.5333, 0.8158, 0.7082], ["O", 0.4747, 0.7947, 0.9146], ["O", 0.312, 0.1728, 0.6632], ["Be", 0.6155, 0.023, 0.8261], ["O", 0.0057, 0.2393, 0.9114], ["O", 0.0326, 0.9373, 0.7248], ["Be", 0.25, 0.4881, 0.787], ["O", 0.9733, 0.6503, 0.9131], ["Ti", 0.0499, 0.645, 0.7924], ["O", 0.2628, 0.5225, 0.7057], ["O", 0.6402, 0.7582, 0.8116], ["O", 0.6704, 0.5218, 0.9102], ["O", 0.6863, 0.2082, 0.7145], ["Be", 0.4476, 0.0898, 0.8359], ["Be", 0.1046, 0.4499, 0.6844], ["O", 0.733, 0.0322, 0.8037], ["O", 0.5841, 0.269, 0.7651], ["Ti", 0.6731, 0.5631, 0.6871], ["Ti", 0.5168, 0.3704, 0.9314], ["O", 0.6082, 0.4918, 0.8215], ["O", 0.8991, 0.6904, 0.7947], ["O", 0.0071, 0.3443, 0.7124], ["O", 0.2588, 0.7275, 0.8776], ["O", 0.4994, 0.8761, 0.8408], ["O", 0.1497, 0.3573, 0.9635], ["O", 0.0204, 0.5189, 0.6644], ["O", 0.1755, 0.9896, 0.9133], ["O", 0.4232, 0.3817, 0.7457], ["Ti", 0.0681, 0.384, 0.8352], ["Be", 0.5815, 0.4107, 0.7509], ["Ti", 0.678, 0.5435, 0.8613], ["Be", 0.4862, 0.1294, 0.9503], ["O", 0.6625, 0.3562, 0.6638], ["Be", 0.9074, 0.0911, 0.897], ["Be", 0.0093, 0.2439, 0.9458], ["O", 0.1812, 0.3622, 0.8661], ["O", 0.8215, 0.9997, 0.7139], ["Be", 0.3094, 0.8917, 0.6861], ["O", 0.458, 0.9482, 0.6639], ["O", 0.8559, 0.1542, 0.9632], ["O", 0.1541, 0.397, 0.7602]]}, "definitions": "The barrier for holes is the channel's valence edge less the insulator's, and that for electrons is the insulator's conduction edge less the channel's. By our own rule, the glass's valence edge passes over one filled level for every 20 anions, which in oxides usually puts it 0.2 to 0.7 eV under the highest, and with nitrogen can put it further. Its conduction edge passes over up to as many empty levels that are spread over fewer than ten atoms.", "run_times": ["r²SCAN and HSE06 on the channel's crystal (8 atoms): 8 s on 16 vCPUs (Intel Xeon).", "melt, quench and vibrations of the glass with PET-MAD, 6 runs (132 atoms): 2,782 to 10,249 s each on 4 vCPUs (AMD EPYC).", "r²SCAN relaxation of the glass in the DFT code, 6 runs (132 atoms): 163 to 365 s each on 16 vCPUs (AMD EPYC, Intel Xeon).", "levels of the glass in the DFT code, once with HSE06 and twice with dielectric-dependent PBE0, 6 runs (132 atoms): 193 to 381 s each on 16 vCPUs (AMD EPYC).", "melt and quench of the insulator on the channel with PET-MAD, 10 runs (301 atoms): 972 to 2,276 s each on 16 vCPUs (AMD EPYC).", "r²SCAN relaxation of the stack in the DFT code, 10 runs (397 atoms): 148 to 316 s each on 16 vCPUs (AMD EPYC, Intel Xeon)."]}